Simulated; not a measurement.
{"formula": "Fr2MnTe2", "space_group": "Ibam", "property": "electric field gradients and quadrupole couplings", "method": {"name": "r²SCAN+rVV10", "program": "dft", "known_error": "In our tests on 74 crystals, none a known magnet or with a U, 83 quadrupole couplings lay typically 10% from the measured ones, but small ones can be far off, and in four salts with nearly degenerate d orbitals Fe's Mössbauer splittings were mostly 1.6 to 3 times too large."}, "notes": ["The gradients are for atoms at rest. Vzz is the tensor's principal value of largest size. A coupling is the size of eQVzz/h, for the isotope's tabulated quadrupole moment Q (Stone, IAEA, INDC(NDS)-0833, 2021).", "Spin–orbit coupling is left out, which can move the gradients at and beside Te. In our tests it moved some heavy elements' by next to nothing, and Bi's in Bi₂Se₃ by over half.", "We haven't compared a gradient at Fr with measurement, so the known error doesn't cover it.", "The gradients are those of the magnetic state, whose order, uneven filling of the orbitals or slight distortion can give a site a gradient or an asymmetry that the structure's symmetry forbids. Where it makes a site's atoms differ, the largest is given. An NQR line leaves out the hyperfine field of that order, which would split it.", "The remaining notes are on the crystal's structure and ground state.", "Nearly all the compounds of Fr from which the hull is built are copies of like elements' compounds, so a missing competing phase is likelier than usual.", "Without a U, the gap in r²SCAN+rVV10 of a compound with moments on an open d shell can be several times too narrow.", "With spin–orbit coupling a gap in r²SCAN+rVV10 is usually too narrow, so it needn't be nearer the real one than the gap without.", "r²SCAN+rVV10 can choose the wrong magnetic order, or give one to a crystal that really has none."], "values": {"sites": {"Fr": {"Vzz_1e21_V_per_m2": -7.52, "asymmetry": 0.4}, "Mn": {"Vzz_1e21_V_per_m2": -1.21, "asymmetry": 0.65, "Vzz_axis": "along c", "isotope": "55Mn", "quadrupole_coupling_size_MHz": 9.65, "highest_NQR_line_MHz": 2.71}, "Te": {"Vzz_1e21_V_per_m2": -9.42, "asymmetry": 0.05}}}, "structure": {"cell": {"a": 8.026, "b": 15.49, "c": 7.142}, "sites": [["Fr", "8j", 0.1666, 0.3527, 0], ["Mn", "4a", 0, 0, 0.25], ["Te", "8j", 0.1796, 0.0983, 0]], "relaxed_in": "r²SCAN+rVV10", "starting_structure": "a guess, made by putting other elements into another crystal's structure, with its cell estimated from like compounds, by learned potentials and a fit to DFT's volumes"}, "ground_state": {"method": "r²SCAN+rVV10", "program": "dft", "energy_above_hull_meV_per_atom": 0, "magnetic_order": "antiferromagnetic"}, "notes_on_the_results": {"notes": ["By Löwdin's projections, Mn's d orbitals hold 5.41 electrons, and dxy + dx²−y² − (dxz + dyz)/2 − dz² is −0.02, with z along the axis of Vzz. These counts move charge from anions to cations, so they compare only between sites with like neighbours, and to about 0.03 electron. A positive imbalance makes Vzz more positive, but uneven p orbitals, which aren't counted, often outweigh it."]}, "run_times": {"this_property": ["r²SCAN+rVV10 single point with electric field gradients (10 atoms, 96 k-points, spin-polarised): 72 s on 16 vCPUs (Intel Xeon).", "r²SCAN+rVV10 single point (10 atoms, 96 k-points, spin-polarised): 87 s on 16 vCPUs (Intel Xeon).", "Together these used 42 vCPU-minutes."]}}